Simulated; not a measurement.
{"formula": "MgCo2Al9", "space_group": "P6/mmm", "property": "orbital make-up of the electronic states", "method": {"name": "r²SCAN, with Löwdin's projections of the states", "program": "our DFT code", "known_error": "In our tests on 61 crystals, our DFT code and VASP agreed within 0.05 eV on a centre and 1 point on a share nine times in ten, but another choice of orbitals often changes a share by 10 to 60% of itself, and typically moves a centre by 0.1 eV, or by 0.3 for an early metal's d and 0.7 for a metal's p."}, "notes": ["Our DFT code projects the states on free atoms' orbitals, made orthogonal by Löwdin's method, and our own script averages over energy, so counts and shares are approximate.", "A shell's centre is the mean energy of the middle 80% of its filled states, over all its element's atoms, and its marks are the means around their 10% and 90% points. Its count includes its share of the bonds, so a formally empty shell has one too.", "Energies are from the Fermi level, and states are counted down to −12 eV, or −17 for Al 3p. A shell may have gaps between its marks, so its centre is a mean and needn't be a level. Weight in a distant band can pull a mark far out, and the centre too.", "Densities of states are of both spins, and are converged to about 5%, except beside narrow peaks and in dips. Those at the Fermi level are averaged over about 0.1 eV, so beside a steep edge they take in its tail.", "The rest of the states lies in shells that aren't named, such as most elements' outer s, or in no orbital, as between the atoms. Most metals' empty p shells aren't projected on, so their neighbours' counts and shares take in part of that weight.", "The remaining notes are on the crystal's structure and ground state.", "r²SCAN puts the magnetic metals Cr, Fe and Co too low in energy beside many of their compounds, so one that has been made can seem unstable, most of all where that element is among its competing phases."], "values": {"filled_shells": {"Co 3d": {"electrons_per_atom": 8.2, "centre_eV": -1.98, "lower_mark_eV": -3.5, "upper_mark_eV": -0.8}, "Al 3p": {"electrons_per_atom": 2.2, "centre_eV": -3.63, "lower_mark_eV": -7.9, "upper_mark_eV": -0.7}}, "states_at_the_fermi_level_per_eV_per_atom": 0.27, "mean_states_per_eV_per_atom_in_ranges_from_the_fermi_level": {"−1.5 to 0 eV": 0.59, "−0.3 to 0 eV": 0.42, "0 to 0.3 eV": 0.21, "0 to 1.5 eV": 0.27}, "shares_at_the_fermi_level_percent": {"Al 3p": 45, "Co 3d": 27, "the rest": 28}, "states_at_the_fermi_level_per_eV_per_atom_of_its_element": {"Co 3d": 0.44, "Al 3p": 0.16}}, "structure": {"cell": {"a": 7.895, "c": 3.695}, "sites": [["Mg", "1a", 0, 0, 0], ["Co", "2c", "1/3", "2/3", 0], ["Al", "3f", 0.5, 0, 0], ["Al", "6m", 0.2094, 0.4188, 0.5]], "relaxed_in": "r²SCAN", "starting_structure": "a guess, made by putting other elements into another crystal's structure, and relaxing or resizing it with learned potentials"}, "ground_state": {"method": "r²SCAN", "program": "our DFT code", "energy_above_hull_meV_per_atom": 55, "magnetic_order": "none"}, "notes_on_the_results": {"notes": ["Within 1.5 eV of the Fermi level the density of states, per eV and atom and averaged over about 0.1 eV, is highest (0.96) at −1.15 eV. It stays above half of that from −1.33 to −0.58 eV. Within 1.5 eV of the Fermi level it is lowest (0.15) at +0.65 eV."]}, "run_times": {"this_property": ["Our DFT code, r²SCAN single point with density of states (12 atoms, 250 k-points, 1,800-point k-mesh for the density of states): 9 s on 16 vCPUs (AMD EPYC)."]}}